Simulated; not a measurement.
{"formula": "La3BeAlS7", "space_group": "P6_3", "property": "point defect", "of": {"defect": "N on S's site", "site": ["S", "6c", 0.0785, 0.2153, 0.5527]}, "method": {"name": "DD-RSH-CAM supercell at one k-point, with the atoms held where r²SCAN left them after a search in PBEsol, and corrected for its size", "program": "VASP 6.6.1, with our DFT code for the band gap and the permittivities, and pydefect 0.10.1 for the correction", "known_error": "Four deep acceptors' levels were 0.4 to 1.2 eV deeper than measured."}, "notes": ["Charges from +1 to −1 were calculated, in a supercell of 48 atoms whose images lie 10.2 Å apart. There, at one mean-value k-point, away from Γ, VASP relaxed twelve defect structures with PBEsol, and then, with r²SCAN, the best at each charge that the defect held. A relaxation stops, often at its first step in the second functional, once it is predicted to gain under 4 meV more in the first or 8 meV in the second, and that gain is counted. One that runs out of steps may have up to 50 meV left. The size correction (after Kumagai and Oba) uses a static permittivity of 16.6 to 19.7 by axis. Of three sites it is on the one that is lowest at a charge of −1, by 0.06 and 0.12 eV in PBEsol. Its other charges were started only there, and on another site its levels may differ.", "VASP then ran DD-RSH-CAM on four of the defect's structures and on the perfect cell, with the atoms held. Those are the states that were stable in r²SCAN or might become so, and the hybrid hasn't tested any other charge. The valence-band top is the perfect cell's highest level, moved by r²SCAN's step from its k-point to the true top, and the gap of 3.3 eV is DD-RSH-CAM's by our DFT code. DD-RSH-CAM's share of exact exchange falls from 100% at short range to 16% at long range, which is the inverse of the crystal's electronic permittivity, and is half way between at 0.4 Å.", "Only the nearest neighbours are listed, so longer bonds may be left out.", "The remaining notes are on the crystal's structure and ground state.", "The gap in r²SCAN is typically 20 to 30% too narrow, by our tests."], "caution": "Some of these results are doubtful; see the notes after them.", "structure": {"cell": {"a": 10.198, "c": 5.989}, "sites": [["La", "6c", 0.1411, 0.3916, 0], ["Be", "2b", "1/3", "2/3", 0.4126], ["Al", "2a", 0, 0, 0.2956], ["S", "2b", "1/3", "2/3", 0.7633], ["S", "6c", 0.0785, 0.2153, 0.5527], ["S", "6c", 0.1125, 0.5925, 0.2845]], "relaxed_in": "r²SCAN", "starting_structure": "a calculated one from the Materials Project"}, "values": {"host_band_gap_eV": 3.33, "stable_charges": [1, -1], "transition_levels": [{"charges": "+1/-1", "above_valence_band_eV": 1.36, "below_conduction_band_eV": 1.97}]}, "ground_state": {"method": "r²SCAN", "program": "our DFT code", "energy_above_hull_meV_per_atom": 66, "magnetic_order": "none"}, "notes_on_the_results": {"notes": ["As the Fermi level rises through the gap, the defect's charge goes from +1 to −1. (+1/−1) lies 1.36 eV above the valence-band top and 1.97 eV below the conduction-band bottom. It takes more than one electron at once (negative U), and there the charge 0 lies 0.35 eV higher.", "Counting from the valence-band top, the study from r²SCAN's energies, in HSE06's gap of 3.0 eV, has (+1/−1) at 0.95 eV. That puts (+1/−1) 2.06 eV below HSE06's conduction-band bottom.", "At a charge of −1, it has 2 Al at 1.88 to 1.91 Å and 2 La at 2.66 to 2.70 Å, where S had 2 Al at 2.41 to 2.46 Å and 3 La at 3.05 to 3.11 Å (of which 1 La is now 3.33 Å away), and lies 0.5 Å off the site. At a charge of +1, it has 1 S at 1.82 Å, 2 Al at 1.89 Å and 1 La at 2.53 Å, where S had 2 Al at 2.41 to 2.46 Å and 3 La at 3.05 to 3.11 Å (of which 2 La are now 4.24 to 4.39 Å away), and lies 1.7 Å off the site.", "Much of the conduction-band bottom lies on La, whose 4f levels r²SCAN misplaces, so the defect's levels are less sure than usual.", "The remaining notes are on the crystal's structure and ground state.", "The crystal lies 66 meV per atom above another structure of this formula, one from the Materials Project in space group P6_3 too but with its atoms arranged differently."]}, "run_times": {"this_property": ["Our DFT code, r²SCAN DFPT permittivity and Born charges with their ground state (24 atoms, 45 k-points, further k-points of its own for the field's response): 23 s on 16 vCPUs (AMD EPYC).", "Our DFT code, RPA@r²SCAN dielectric matrix at one q-point with its ground state (24 atoms, 2 k-points, 2,250 empty bands, 100 eV screening cutoff): 2.0 min on 16 vCPUs (Intel Xeon).", "Our DFT code, DD-RSH-CAM single point (24 atoms, 36 k-points): 75 s on 32 vCPUs (AMD EPYC).", "Our DFT code, DD-RSH-CAM's screened stand-in single point with band energies (24 atoms, 36 k-points, bands at 2 k-points): 99 s on 32 vCPUs (AMD EPYC).", "Our DFT code, r²SCAN single point (24 atoms, 36 k-points): 31 s on 4 vCPUs (Intel Xeon).", "Our DFT code, HSE06 single point with band energies (24 atoms, 36 k-points, bands at 2 k-points): 1.7 min on 32 vCPUs (AMD EPYC).", "Our DFT code, r²SCAN single point with band energies (24 atoms, 45 k-points, bands at 4 k-points): 39 s on 4 vCPUs (Intel Xeon).", "Our DFT code, r²SCAN DFPT Γ-point phonons, permittivity and Born charges with their ground state (24 atoms, 45 k-points, further k-points of its own for the field's response): 2.8 min on 16 vCPUs (Intel Xeon).", "pydefect, finite-size charge corrections, 20 runs: 2 to 3 s each on 4 vCPUs, summing to 42 s.", "Its runs, timed or not, include those on the perfect crystal, and the semilocal search for the defect's structures."]}}